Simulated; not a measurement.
{"formula": "AgAuTe", "space_group": "F-43m", "property": "orbital make-up of the electronic states", "method": {"name": "r²SCAN, with Löwdin's projections of the states", "program": "our DFT code", "known_error": "In our tests on 61 crystals, our DFT code and VASP agreed within 0.05 eV on a centre and 1 point on a share nine times in ten, but another choice of orbitals often changes a share by 10 to 60% of itself, and typically moves a centre by 0.1 eV, or by 0.3 for an early metal's d and 0.7 for a metal's p."}, "notes": ["Our DFT code projects the states on free atoms' orbitals, made orthogonal by Löwdin's method, and our own script averages over energy, so counts and shares are approximate.", "A shell's centre is the mean energy of the middle 80% of its filled states, over all its element's atoms, and its marks are the means around their 10% and 90% points. Its count includes its share of the bonds, so a formally empty shell has one too.", "Energies are from the Fermi level, and states are counted down to −12 eV, or −17 for Te 5s and Te 5p. A shell may have gaps between its marks, so its centre is a mean and needn't be a level. Weight in a distant band can pull a mark far out, and the centre too.", "Densities of states are of both spins, and are converged to about 5%, except beside narrow peaks and in dips. Those at the Fermi level are averaged over about 0.1 eV, so beside a steep edge they take in its tail.", "The rest of the states lies in shells that aren't named, such as most elements' outer s, or in no orbital, as between the atoms. Most metals' empty p shells aren't projected on, so their neighbours' counts and shares take in part of that weight.", "These states are calculated without spin–orbit coupling, which would split Au 5d and Te 5p.", "The remaining notes are on the crystal's structure and ground state.", "r²SCAN puts Cu's and Ag's filled d levels too high, so such a compound's gap is typically 0.6 to 1.1 eV too narrow, and can close."], "structure": {"cell": {"a": 6.593}, "sites": [["Ag", "4a", 0, 0, 0], ["Au", "4c", 0.25, 0.25, 0.25], ["Te", "4b", 0.5, 0.5, 0.5]], "relaxed_in": "r²SCAN", "starting_structure": "a calculated one from the Alexandria database"}, "values": {"filled_shells": {"Ag 4d": {"electrons_per_atom": 9.9, "centre_eV": -4.29, "lower_mark_eV": -5.5, "upper_mark_eV": -3.1}, "Au 5d": {"electrons_per_atom": 9.7, "centre_eV": -4.67, "lower_mark_eV": -5.9, "upper_mark_eV": -2.6}, "Te 5s": {"electrons_per_atom": 1.9, "centre_eV": -11.92, "lower_mark_eV": -12.5, "upper_mark_eV": -6.5}, "Te 5p": {"electrons_per_atom": 4.5, "centre_eV": -3.57, "lower_mark_eV": -6.4, "upper_mark_eV": -0.7}}, "states_at_the_fermi_level_per_eV_per_atom": 0.048, "mean_states_per_eV_per_atom_in_ranges_from_the_fermi_level": {"−1.5 to 0 eV": 0.39, "−0.3 to 0 eV": 0.19, "0 to 0.3 eV": 0.03, "0 to 1.5 eV": 0.26}, "shares_at_the_fermi_level_percent": {"Te 5p": 73, "Au 5d": 22, "Ag 4d": 3, "the rest": 2}, "states_at_the_fermi_level_per_eV_per_atom_of_its_element": {"Ag 4d": 0.004, "Au 5d": 0.032, "Te 5s": 0.0, "Te 5p": 0.1}}, "ground_state": {"method": "r²SCAN", "program": "our DFT code", "energy_above_hull_meV_per_atom": 91, "magnetic_order": "none"}, "notes_on_the_results": {"notes": ["Within 1.5 eV of the Fermi level the density of states, per eV and atom and averaged over about 0.1 eV, is highest (0.54) at the upper end of that range. Within 1.5 eV of the Fermi level it is lowest (0.027) at +0.10 eV.", "The remaining notes are on the crystal's structure and ground state.", "Another structure of this formula, one from Alexandria in space group P2_1/c, lies 87 meV per atom below the crystal.", "Spin–orbit coupling takes the ground state's density of states at the Fermi level from 0.05 to 0.03 per eV per atom."]}, "run_times": {"this_property": ["Our DFT code, r²SCAN single point with density of states (3 atoms, 9×9×9 k-mesh, 17×17×17 k-mesh for the density of states): 17 s on 4 vCPUs (Intel Xeon)."]}}